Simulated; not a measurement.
{"formula": "Hf3PdZn2", "space_group": "P4mm", "property": "optical response and colour of a metal", "method": {"name": "r²SCAN", "program": "dft", "known_error": "In our tests on 21 metals, its reflectance near 633 nm missed the measured one by 4 percentage points in the median, but by 19 to 28 in copper, TiN and AuAl₂, and in an earlier test by 38 in VN."}, "notes": ["The spectrum is that of independent particles, without local fields or spin–orbit coupling. The free electrons' damping isn't calculated, but taken as 0.1 eV. The transitions between bands are smeared by 0.1 eV, and their lifetimes, which would smooth peaks and dips, are left out.", "A reflectance is a flat surface's at normal incidence, and the colour is that of its mirror reflection in daylight. They and ε are means over polarisations. The film is free-standing and has that mean ε, and the sunlight is AM1.5G. The sphere is far smaller than the wavelength, and a value for a range is a mean over photon energy. The dip is the lowest clear local minimum from 390 to 750 nm, and its place is only rough.", "The lowest plasmon is taken as the first energy at which ε₁ rises through zero with an ε₂ under 2, or under 5 if that zero is sharp. The strongest peak of energy loss can lie far higher. Over 8 eV ε₁ often grazes zero, so the plasmon can be many eV wide, and another zero could have counted. Its energy hasn't been tested against measurement."], "structure": {"cell": {"a": 3.332, "c": 9.736}, "sites": [["Hf", "1a", 0, 0, 0], ["Hf", "1a", 0, 0, 0.3378], ["Hf", "1b", 0.5, 0.5, 0.5384], ["Pd", "1b", 0.5, 0.5, 0.8452], ["Zn", "1a", 0, 0, 0.7055], ["Zn", "1b", 0.5, 0.5, 0.1658]], "relaxed_in": "r²SCAN", "starting_structure": "a calculated one from the Open Quantum Materials Database"}, "values": {"unscreened_plasma_energy_of_free_electrons_eV": 2.85, "least_unscreened_plasma_energy_over_polarisations_eV": 1.52, "polarisation_of_plasmon_and_onset": "across c", "lowest_plasmon_eV": 15.43, "interband_onset_eV": null, "reflectance_percent": {"450 nm": 54, "550 nm": 50, "633 nm": 53, "650 nm": 53}, "permittivity_at_633_nm": {"ε1": 5.1, "ε2": 24}, "dip_in_reflectance": {"wavelength_nm": 550, "reflectance_percent": 50}, "interband_ε2": {"0.5 eV": 32, "0.75 eV": 41, "1 eV": 32, "1.25 eV": 23, "1.5 eV": 25, "2 eV": 23, "3 eV": 17, "5 eV": 8.2}, "colour_CIELAB": {"L*": 77, "a*": 2, "b*": -2, "C*": 3}, "sunlight_absorbed_by_an_opaque_piece_percent": 46, "daylight_through_a_10_nm_film_percent": 21, "width_of_hyperbolic_range_eV": 0.0, "absorption_of_a_small_sphere_in_water_um2_per_um3": {"400 to 700 nm": 12, "700 to 1350 nm": 4.5}, "mean_interband_ε2_from_800_to_2500_nm": 30}, "ground_state": {"method": "r²SCAN", "program": "dft", "energy_above_hull_meV_per_atom": 19, "magnetic_order": "none"}, "notes_on_the_results": {"notes": ["The free electrons' plasma energy is 2.85 eV (3.3 across c and 1.5 along c). The plasmon is given for light polarised across c, where the crystal conducts best. That polarisation's ε₁ first rises through zero at 0.51 eV, but with an ε₂ of 44 that is too damped to count as a plasmon. The lowest zero that is sharp, or has little loss, is the plasmon at 15.43 eV.", "Up to 8 eV, the mean ε₂ of the transitions between bands has a local peak of 46 at 0.7 eV. For light polarised across c, the ε₂ of the transitions between bands is already over 1 at 0.3 eV, the lowest energy that is looked at, so no onset is given. A clear window, in which it stays under 1 just above the plasmon, is looked for only where the plasmon lies under 5 eV.", "At 633 nm, depending on the polarisation, it reflects 51% across c and 57% along c, a contrast of 6 points.", "The absorption of a small sphere of it in water has no strong, clear peak between 0.5 and 5 eV, but rises to 58 μm² per μm³ by 5 eV. The sphere's plasmon needs ε₁ near −3.5 and a small ε₂.", "From 3.43 eV to 4.15 eV, ε₁ is negative for one polarisation and positive for another, and that is the widest of several such stretches. But to count as hyperbolic it has to be larger in size than ε₂ in both, and no such range is 0.05 eV wide. Within that stretch it comes nearest at 3.68 eV, where ε is −2.6 + 12i across c and 1.6 + 11i along c."]}, "run_times": {"this_property": ["r²SCAN single point with independent-particle optics (6 atoms, 588 k-points, 147-point k-mesh for the optics, 114 bands, k·p interpolation between the k-points): 66 s on 4 vCPUs (AMD EPYC)."]}}